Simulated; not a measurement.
{"formula": "Ba6Te5S", "space_group": "C2/m", "property": "dielectric response", "method": {"name": "r²SCAN perturbation theory for the field, and r²SCAN+rVV10 finite displacements for the vibrations, at 0 K", "program": "dft", "known_error": "In our tests against measurements, in r²SCAN, electronic permittivities of main-group and closed-shell compounds were typically 4% too high (65 crystals), and static ones under 20 were 4% off (85, mostly measured at room temperature)."}, "notes": ["The indices and the reflectance, at normal incidence, hold well below the gap and above the vibrations, and the polarisability is by Clausius and Mossotti's relation. A single permittivity is a mean over directions, and the single index and the reflectance follow from the mean electronic permittivity. The principal indices are listed lowest first, and the birefringence is their spread.", "Tensors have x along a and y in the plane of a and b, and a Born tensor is that of the atom at its site's listed position, with a row for each direction of the field. An element's sites are numbered in the structure's order.", "The listed frequencies are harmonic, at Γ and transverse, with each degenerate set given once. Stability away from Γ wasn't calculated.", "The values leave out spin–orbit coupling.", "The remaining notes are on the crystal's structure and ground state.", "The gap in r²SCAN+rVV10 is typically 20 to 30% too narrow, by our tests.", "With spin–orbit coupling a gap in r²SCAN+rVV10 is usually too narrow, so it needn't be nearer the real one than the gap without."], "structure": {"cell": {"a": 8.474, "b": 14.668, "c": 8.464, "beta": 109.52}, "sites": [["Ba", "4i", 0.263, 0, 0.7421], ["Ba", "8j", 0.2398, 0.3408, 0.7417], ["Te", "2a", 0, 0, 0], ["Te", "4g", 0, 0.3294, 0], ["Te", "4h", 0, 0.1662, 0.5], ["S", "2d", 0, 0.5, 0.5]], "relaxed_in": "r²SCAN+rVV10", "starting_structure": "a calculated one from the Alexandria database"}, "values": {"static_permittivity": 12.1, "electronic_permittivity": 5.27, "ionic_permittivity": 6.8, "refractive_index": 2.29, "principal_refractive_indices": [2.294, 2.295, 2.296], "birefringence": 0.002, "reflectance_below_the_gap": 0.154, "electronic_polarisability_Å3_per_formula_unit": 69.5, "static_permittivity_tensor": [[12.1, 0, -0.1], [0, 12.0, 0], [-0.1, 0, 12.1]], "electronic_permittivity_tensor": [[5.26, 0, 0], [0, 5.27, 0], [0, 0, 5.26]], "born_charges_e": [{"site": "Ba1", "mean": 2.53, "tensor": [[2.49, 0, 0.05], [0, 2.59, 0], [0.05, 0, 2.52]]}, {"site": "Ba2", "mean": 2.54, "tensor": [[2.56, 0.06, -0.02], [0.04, 2.51, 0.04], [-0.02, 0.04, 2.54]]}, {"site": "Te1", "mean": -2.49, "tensor": [[-2.47, 0, -0.1], [0, -2.5, 0], [-0.09, 0, -2.5]]}, {"site": "Te2", "mean": -2.49, "tensor": [[-2.49, 0, 0.04], [0, -2.48, 0], [0.04, 0, -2.5]]}, {"site": "Te3", "mean": -2.5, "tensor": [[-2.51, 0, -0.01], [0, -2.52, 0], [-0.01, 0, -2.46]]}, {"site": "S", "mean": -2.75, "tensor": [[-2.74, 0, 0.01], [0, -2.73, 0], [0, 0, -2.77]]}], "infrared_active_frequencies_cm-1": [62, 65, 65, 68, 78, 84, 87, 89, 95, 98, 99, 107, 111, 111, 112, 147, 148, 149], "permittivity_that_each_adds": [0.04, 0.13, 0.08, 0.4, 0.95, 0.71, 0.0, 0.23, 0.19, 0.61, 0.03, 0.58, 0.25, 0.83, 0.7, 0.37, 0.37, 0.33], "other_optical_frequencies_cm-1": [54, 57, 58, 63, 70, 73, 87, 88, 90, 93, 101, 107, 113, 115, 121], "highest_polar_longitudinal_frequency_cm-1": 175}, "ground_state": {"method": "r²SCAN+rVV10", "program": "dft", "energy_above_hull_meV_per_atom": 23, "magnetic_order": "none"}, "notes_on_the_results": {"notes": ["Of the 6.80 that the ions add to the mean permittivity, 0.95 comes from the vibration at 78 cm⁻¹ (kinetic energy 59% Te and 41% Ba), 0.83 from that at 111 cm⁻¹ (50% Ba and 49% Te) and 0.71 from that at 84 cm⁻¹ (50% Ba and 50% Te). The lowest vibration that adds 0.1 or more is at 65 cm⁻¹ (63% Ba and 37% Te), and adds 0.13. The polar vibrations' mean frequency, weighted by what each adds and taken over inverse squares, is 95 cm⁻¹.", "The lowest optical vibration's kinetic energy is 71% Ba and 29% Te, and the highest one's 92% S.", "The structure's symmetry forbids piezoelectricity."]}, "run_times": {"this_property": ["r²SCAN+rVV10 finite-difference Γ-point phonons with their ground state (12 atoms, 36 k-points): 2.7 min on 16 vCPUs (Intel Xeon).", "r²SCAN DFPT permittivity and Born charges with their ground state (12 atoms, 36 k-points, further k-points of its own for the field's response): 52 s on 16 vCPUs (AMD EPYC).", "Together these used 57 vCPU-minutes."]}}